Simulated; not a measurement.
{"formula": "LuPO4", "space_group": "I4_1/amd", "property": "relaxed structure and ground state", "method": {"name": "r²SCAN0", "program": "dft", "in_general": "The crystal is relaxed with density functional theory in a plane-wave PAW code, using r²SCAN0, a hybrid of r²SCAN with a quarter of exact exchange, with spin. DFT starts from a learned potential's guess (PET-MAD or PET-OMat) where that lies near the starting structure, and from the starting structure too where the guess goes far. A few collinear magnetic orders are tried wherever a moment survives, and the relaxation keeps the starting symmetry unless such an order lowers it. All this is at 0 K, for perfectly ordered crystals, without zero-point energy, spin–orbit coupling, a Hubbard U or long-range dispersion forces. Here r²SCAN relaxes each crystal first and searches its magnetic orders. r²SCAN0 then relaxes it again on a coarser k-mesh, and its energy is corrected to the usual mesh by the change that r²SCAN shows between the two. In HSE06, where we tested it, that leaves an error of about 2 meV per atom in an insulator, and up to 20 in a metal. Where both functionals give a crystal no moments and a gap of over 0.15 eV, and r²SCAN shows that the coarser mesh displaces its structure, that is corrected in the same way."}, "structure": {"origin_choice": 2, "cell": {"a": 6.775, "c": 5.932}, "sites": [["Lu", "4a", 0, 0.75, 0.125], ["P", "4b", 0, 0.25, 0.375], ["O", "16h", 0, 0.074, 0.2137]], "relaxed_in": "r²SCAN0", "starting_structure": "a measured one from the Crystallography Open Database", "before_relaxation": {"space_group": "I4_1/amd", "origin_choice": 2, "cell": {"a": 6.79, "c": 5.956}, "sites": [["Lu", "4a", 0, 0.75, 0.125], ["P", "4b", 0, 0.25, 0.375], ["O", "16h", 0, 0.0723, 0.2163]]}}, "values": {"volume_Å3_per_atom": 11.35, "density_g_per_cm3": 6.58, "formation_energy_eV_per_atom": -3.347, "band_gap_eV": 9.38, "least_direct_gap_eV": 9.38, "magnetic_order": "none"}, "measured": ["Measured at 298 K: a = 6.790 Å and c = 5.956 Å (Patwe et al., American Mineralogist, 2009; COD 9013507). The relaxed volume is 0.8% smaller. In the measured cell, the relaxed fractional coordinates put every atom within 0.02 Å of its measured place."], "notes_on_the_results": {"notes": ["Relaxed LuPO₄: space group I4_1/amd, 12 atoms in the primitive cell, 11.35 Å³ per atom, 6.58 g/cm³", "Neighbours: Lu has 8 O (4 at 2.26 and 4 at 2.34 Å) [distorted LuO₈ triangular dodecahedron]. P has 4 O at 1.53 Å. O has 1 P at 1.53 Å and 2 Lu at 2.26 and 2.34 Å. The shortest Lu–Lu distance is 3.70 Å.", "Formation energy: −3.347 eV per atom, from hcp Lu (space group P6_3/mmc, ferromagnetic in the lowest state that our search found in r²SCAN0, unlike the real metal), black P (space group Cmce; measured enthalpies usually start from red P or else from white P, which lies higher) and O₂ molecules.", "Magnetism: no moments.", "r²SCAN had relaxed the crystal to 11.46 Å³ per atom.", "Band gap (r²SCAN0): 9.38 eV, direct, at Γ. On this structure r²SCAN's gap is 7.01 eV, and direct."]}, "run_times": {"this_calculation": ["r²SCAN single point, 4 runs (12 atoms): from 4 s (3×3×3 k-mesh) to 9 s (256 k-points) on 4 vCPUs (AMD EPYC), summing to 29 s.", "r²SCAN relaxation (12 atoms, 4×4×4 k-mesh, 5 steps): 8 s on 4 vCPUs (AMD EPYC).", "r²SCAN0 relaxation (12 atoms, 3×3×3 k-mesh, 6 steps): 28 s on 16 vCPUs (AMD EPYC).", "r²SCAN single point with band energies, 2 runs (12 atoms, 4×4×4 k-mesh): 3 s (bands at 3 k-points) and 6 s (bands at 50 k-points) on 4 vCPUs (AMD EPYC).", "r²SCAN0 single point with band energies (12 atoms, 32 k-points, bands at 1 k-point): 16 s on 16 vCPUs (AMD EPYC).", "Together these used 15 vCPU-minutes."]}}